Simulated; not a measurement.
{"formula": "AgAuSb4", "space_group": "P2/m", "property": "orbital make-up of the electronic states", "method": {"name": "r²SCAN+rVV10, with Löwdin's projections of the states", "program": "our DFT code", "known_error": "In our tests on 61 crystals, our DFT code and VASP agreed within 0.05 eV on a centre and 1 point on a share nine times in ten, but another choice of orbitals often changes a share by 10 to 60% of itself, and typically moves a centre by 0.1 eV, or by 0.3 for an early metal's d and 0.7 for a metal's p."}, "notes": ["Our DFT code projects the states on free atoms' orbitals, made orthogonal by Löwdin's method, and our own script averages over energy, so counts and shares are approximate.", "A shell's centre is the mean energy of the middle 80% of its filled states, over all its element's atoms, and its marks are the means around their 10% and 90% points. Its count includes its share of the bonds, so a formally empty shell has one too.", "Energies are from the Fermi level, and states are counted down to −12 eV, or −17 for Sb 5s and Sb 5p. A shell may have gaps between its marks, so its centre is a mean and needn't be a level. Weight in a distant band can pull a mark far out, and the centre too.", "Densities of states are of both spins, and are converged to about 5%, except beside narrow peaks and in dips. Those at the Fermi level are averaged over about 0.1 eV, so beside a steep edge they take in its tail.", "The rest of the states lies in shells that aren't named, such as most elements' outer s, or in no orbital, as between the atoms. Most metals' empty p shells aren't projected on, so their neighbours' counts and shares take in part of that weight.", "These states are calculated without spin–orbit coupling, which would split Au 5d and Sb 5p."], "values": {"filled_shells": {"Ag 4d": {"electrons_per_atom": 9.8, "centre_eV": -5.03, "lower_mark_eV": -5.7, "upper_mark_eV": -4.1}, "Au 5d": {"electrons_per_atom": 9.6, "centre_eV": -4.85, "lower_mark_eV": -5.8, "upper_mark_eV": -3.4}, "Sb 5s": {"electrons_per_atom": 1.8, "centre_eV": -9.18, "lower_mark_eV": -11.6, "upper_mark_eV": -3.2}, "Sb 5p": {"electrons_per_atom": 3.3, "centre_eV": -3.2, "lower_mark_eV": -7.3, "upper_mark_eV": -0.6}}, "states_at_the_fermi_level_per_eV_per_atom": 0.42, "mean_states_per_eV_per_atom_in_ranges_from_the_fermi_level": {"−1.5 to 0 eV": 0.5, "−0.3 to 0 eV": 0.46, "0 to 0.3 eV": 0.39, "0 to 1.5 eV": 0.42}, "shares_at_the_fermi_level_percent": {"Sb 5p": 74, "Sb 5s": 8, "Au 5d": 4, "Ag 4d": 3, "the rest": 12}, "states_at_the_fermi_level_per_eV_per_atom_of_its_element": {"Ag 4d": 0.066, "Au 5d": 0.094, "Sb 5s": 0.049, "Sb 5p": 0.46}}, "structure": {"cell": {"a": 5.114, "b": 4.101, "c": 7.087, "beta": 89.99}, "sites": [["Ag", "1a", 0, 0, 0], ["Au", "1f", 0, 0.5, 0.5], ["Sb", "2m", 0.3175, 0, 0.6632], ["Sb", "2n", 0.3171, 0.5, 0.1722]], "relaxed_in": "r²SCAN+rVV10", "starting_structure": "a calculated one from the Open Quantum Materials Database"}, "ground_state": {"method": "r²SCAN+rVV10", "program": "our DFT code", "energy_above_hull_meV_per_atom": 87, "magnetic_order": "none"}, "notes_on_the_results": {"notes": ["Within 1.5 eV of the Fermi level the density of states, per eV and atom and averaged over about 0.1 eV, is highest (0.55) at −1.20 eV. Within 1.5 eV of the Fermi level it is lowest (0.36) at +0.65 eV."]}, "run_times": {"this_property": ["Our DFT code, r²SCAN+rVV10 single point with density of states (6 atoms, 315 k-points, 2,080-point k-mesh for the density of states): 20 s on 16 vCPUs (AMD EPYC)."]}}